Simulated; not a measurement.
{"formula": "BaCa(CO3)2", "space_group": "P2_1/m", "property": "point defect", "of": {"defect": "interstitial H"}, "method": {"name": "HSE06 supercell at one k-point, with the atoms held where r²SCAN left them after a search in PBEsol, and corrected for its size", "program": "VASP 6.6.1, with our DFT code for the band gap and the permittivities, and pydefect 0.10.1 for the correction", "known_error": "Hydrogen's levels were 0.09 eV from measured ones on average in eight semiconductors, though in wide gaps it came out deep where a shallow state is also seen."}, "notes": ["Charges from +1 to −1 were calculated, in a supercell of 80 atoms whose images lie 10.3 Å apart. There, at one mean-value k-point, away from Γ, VASP relaxed eleven defect structures with PBEsol, and then, with r²SCAN, the best at each charge that the defect held. A relaxation stops, often at its first step in the second functional, once it is predicted to gain under 4 meV more in the first or 8 meV in the second, and that gain is counted. One that runs out of steps may have up to 50 meV left. The size correction (after Kumagai and Oba) uses a static permittivity of 7.4 to 9.6 by axis.", "Only its likeliest places were calculated, so a lower one may have been missed. Only the nearest neighbours are listed, so longer bonds may be left out.", "The remaining notes are on the crystal's structure and ground state.", "The gap in r²SCAN is typically 20 to 30% too narrow, by our tests."], "caution": "Some of these results are doubtful; see the notes after them.", "structure": {"cell": {"a": 6.541, "b": 5.249, "c": 8.094, "beta": 106.21}, "sites": [["Ba", "2e", 0.2102, 0.25, 0.3518], ["Ca", "2e", 0.3038, 0.25, 0.8767], ["C", "2e", 0.7478, 0.25, 0.399], ["C", "2e", 0.7531, 0.25, 0.8854], ["O", "2e", 0.64, 0.25, 0.5085], ["O", "2e", 0.9374, 0.25, 0.8638], ["O", "4f", 0.1923, 0.5382, 0.6538], ["O", "4f", 0.3475, 0.5394, 0.1064]], "relaxed_in": "r²SCAN", "starting_structure": "a measured one from the Crystallography Open Database"}, "values": {"host_band_gap_eV": 6.72, "stable_charges": [1, -1], "transition_levels": [{"charges": "+1/-1", "above_valence_band_eV": 3.38, "below_conduction_band_eV": 3.34}]}, "ground_state": {"method": "r²SCAN", "program": "our DFT code", "energy_above_hull_meV_per_atom": 0, "magnetic_order": "none"}, "notes_on_the_results": {"notes": ["VASP then ran HSE06 on four of the defect's structures and on the perfect cell, with the atoms held. Those are the states that were stable in r²SCAN or might become so, and the hybrid hasn't tested any other charge. The valence-band top is the perfect cell's highest level, moved by r²SCAN's step from its k-point to the true top, and the gap of 6.7 eV is HSE06's by our DFT code.", "As the Fermi level rises through the gap, the defect's charge goes from +1 to −1. (+1/−1) lies 3.38 eV above the valence-band top and 3.34 eV below the conduction-band bottom. It takes more than one electron at once (negative U), and there the charge 0 lies 1.73 eV higher.", "Counting from the valence-band top, the study from r²SCAN's energies, in the same gap, has (+1/−1) at 3.29 eV.", "At a charge of +1, it has 2 O at 1.18 to 1.26 Å. At a charge of −1, it has 1 C at 1.12 Å.", "HSE06 often makes so wide a gap too narrow, by a few tenths of an eV or, in the widest, by over 2 eV, so levels may lie further from one edge or both than is given, and one just inside the true gap may be missed."]}, "run_times": {"this_property": ["Our DFT code, r²SCAN single point (20 atoms, 36 k-points): 9 s on 4 vCPUs (AMD EPYC).", "Our DFT code, HSE06 single point with band energies (20 atoms, 24 k-points, bands at 2 k-points): 53 s on 16 vCPUs (AMD EPYC).", "Our DFT code, r²SCAN single point with band energies (20 atoms, 72 k-points, bands at 4 k-points): 15 s on 4 vCPUs (AMD EPYC).", "Our DFT code, r²SCAN DFPT Γ-point phonons, permittivity and Born charges with their ground state (20 atoms, 36 k-points, further k-points of its own for the field's response): 36 s on 16 vCPUs (AMD EPYC).", "pydefect, finite-size charge corrections, 21 runs: 2 to 3 s each on 4 vCPUs, summing to 45 s.", "Its runs, timed or not, include those on the perfect crystal, and the semilocal search for the defect's structures."]}}